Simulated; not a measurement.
{"formula": "YNi2Sn2", "space_group": "C2/m", "property": "electric field gradients and quadrupole couplings", "method": {"name": "r²SCAN", "program": "our DFT code", "known_error": "In our tests on 74 crystals, 83 quadrupole couplings of various elements lay typically 10% from the measured ones, and within 25% four times in five, though small ones can be far off."}, "notes": ["The gradients are for atoms at rest. Vzz is the tensor's principal value of largest size. A coupling is the size of eQVzz/h, for the isotope's tabulated quadrupole moment Q (Stone, IAEA, INDC(NDS)-0833, 2021).", "Spin–orbit coupling is left out, which can move the gradients at and beside Sn. In our tests it moved some heavy elements' by next to nothing, and Bi's in Bi₂Se₃ by over half.", "The gradient at Ni is less sure than the known error says. In our repeats of gradients over 0.3 × 10²¹ V/m² that passed our other checks, our DFT code's and VASP's sizes differed by over a quarter at 17 of 48 sites of Ni and 12 of 44 of Ir, against 4% of all others."], "caution": "Some of these results are doubtful; see the notes after them.", "values": {"sites": {"Y": {"Vzz_1e21_V_per_m2": -9.33, "asymmetry": 0.97}, "Ni": {"Vzz_1e21_V_per_m2": 2.1, "asymmetry": 0.92, "Vzz_axis": "at 41° to its shortest bond (to Sn)", "isotope": "61Ni", "quadrupole_coupling_size_MHz": 8.21, "highest_NQR_line_MHz": 4.65}, "Sn": {"Vzz_1e21_V_per_m2": 17.4, "asymmetry": 0.83}}}, "structure": {"cell": {"a": 10.352, "b": 4.139, "c": 4.76, "beta": 107.93}, "sites": [["Y", "2a", 0, 0, 0], ["Ni", "4i", 0.2635, 0, 0.8599], ["Sn", "4i", 0.352, 0, 0.4172]], "relaxed_in": "r²SCAN", "starting_structure": "a calculated one from the Alexandria database"}, "ground_state": {"method": "r²SCAN", "program": "our DFT code", "energy_above_hull_meV_per_atom": 43, "magnetic_order": "none"}, "notes_on_the_results": {"notes": ["By Löwdin's projections, Ni's d orbitals hold 8.95 electrons, and dxy + dx²−y² − (dxz + dyz)/2 − dz² is −0.03, with z along the axis of Vzz. These counts move charge from anions to cations, so they compare only between sites with like neighbours, and to about 0.03 electron. A positive imbalance makes Vzz more positive, but uneven p orbitals, which aren't counted, often outweigh it.", "At Y and Sn, a coarser mesh of k-points may change the gradient by up to a quarter, or by 0.04 × 10²¹ V/m² where it is small.", "Where the asymmetry is near 1, Vzz's sign and axis say little.", "The remaining notes are on the crystal's structure and ground state.", "Another structure of this formula, one built by analogy in space group P4/nmm, lies 29 meV per atom below the crystal."]}, "run_times": {"this_property": ["Our DFT code, r²SCAN single point with electric field gradients, 2 runs (5 atoms): 25 s (2,000 k-points) and 32 s (4,080 k-points) on 16 vCPUs (Intel Xeon).", "Our DFT code, r²SCAN single point (5 atoms, 864 k-points): 34 s on 4 vCPUs (Intel Xeon).", "Together these used 17 vCPU-minutes."]}}